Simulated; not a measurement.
{"material": "Fm-3m TiC(100) on Pm-3m LuPd(100)", "family": "joints between two conductors", "design": {"substrate": "LuPd", "film": "TiC", "fit": 1}, "method": "One abrupt interface between two stoichiometric slabs in vacuum, at 0 K, with the film strained to the substrate. Each crystal was relaxed beforehand in r²SCAN+rVV10 in VASP. The learned potential PET-MAD ranked its faces and endings, and with D3 chose the arrangement, and but for a ferromagnet set the film's thinning and inner displacements and each slab's far face, which DFT holds as they are. r²SCAN+rVV10 in our DFT code (PAW, 480 eV, dipole correction) relaxed up to 6 Å on each side of the interface, and the same atoms of each slab alone, for up to three pairs of endings. The values are those of the pair with the highest work of separation less what its two cuts cost in the potential.", "check_against_measurements": {"summary": "The works were compared with published values for 30 pairs. The 6 pairs of solid elements, whose values rest on estimated surface energies, were 0.27 J/m² off (root mean square), but the 24 of a metal on a carbide, nitride or boride, mostly measured as liquid drops and then raised by 28% (the median by which the solid metals' calculated surface energies exceed their liquids' measured surface tensions), were 1.3 J/m² too high on average, and their differences hardly beat predicting none (1.15 against 1.26 J/m²). The work functions of 41 faces, nearly all of elements, were 0.31 eV off, and 0.11 eV too low on average. Works between other compounds, and the distance, are unchecked. About a fifth of the library was added after this comparison: most of its magnets, ordered alloys and semimetals, every crystal of over 24 atoms, and those with Pr, Nd or a noble gas.", "properties": {"work of separation": {"bar": "missed, with an error in a change of 1.18 J/m², against a bar of 0.45 and 1.44 for predicting no change", "least_change_taken_as_resolved": "1.45 J/m²"}, "contact potential": {"bar": "missed, with an error in a change of 0.41 eV, against a bar of 0.30 and 0.82 for predicting no change", "least_change_taken_as_resolved": "0.45 eV"}}}, "warnings": ["The 4f electrons of Lu are held in the core, as for a trivalent atom.", "Nothing tests whether the two crystals would react, or whether this interface could be grown. Other faces, endings or oxygen contents can give very different values."], "caution": "Some of these results are doubtful; see the notes after them.", "substrate": {"formula": "LuPd", "space_group": "Pm-3m", "lattice_lengths_A": [3.395, 3.395, 3.395], "face": "(100)", "cells_in_the_ending": 1, "outer_planes_before_relaxing": "Lu, Pd at 1.7 Å", "bare_work_function_eV": 3.69}, "film": {"formula": "TiC", "space_group": "Fm-3m", "lattice_lengths_A": [4.326, 4.326, 4.326], "face": "(100)", "cells_in_the_ending": 1, "outer_planes_before_relaxing": "TiC, TiC at 2.2 Å", "bare_work_function_eV": 4.62}, "fit": "5 cells of TiC(100) on 4 of LuPd(100), with [031] along [010], in 46.1 Å² and 92 atoms; the film is strained by −0.7% and −0.7% in the plane and +0.5% along its normal", "values": {"work_of_separation_J_per_m2": 2.71, "shortest_distance_across_A": 2.41, "contact_potential_eV": 0.93}, "standard_errors": {}, "definitions": {"work_of_separation_J_per_m2": "The energy to part the interface into two relaxed slabs, with the film still strained.", "shortest_distance_across_A": "The shortest distance between an atom of the substrate and one of the film.", "contact_potential_eV": "The film's work function less the substrate's, on the bare faces that join."}, "search": ["the learned potential PET-MAD, with D3's dispersion, relaxed 32 placings of 2 pairs of endings, and has a work of separation of 3.30 J/m² for this one", "LuPd ends, before relaxing and in one cell of its face, in Lu, Pd at 1.7 Å", "TiC ends, before relaxing and in one cell of its face, in TiC, TiC at 2.2 Å"], "other_endings": ["in the same DFT with LuPd ending in Pd, Lu at 1.7 Å, which ranks 0.25 J/m² behind: contact potential +0.07 eV and work of separation 2.44 J/m²"], "bonding": "shortest distance across 2.41 Å (C–Lu, the film's atom first); contacts within 1.17 times their covalent radii and 0.7 Å of both atoms' shortest: C–Lu 17.3 per nm² at 2.41–3.04 Å, Ti–Lu 8.7 per nm² at 2.93–2.94 Å", "structure": {"cell_A": [[6.791, 0.0, 0.0], [0.0, 6.791, 0.0], [0.0, 0.0, 38.4]], "symbols": "Pd Lu Pd Lu Pd Lu Pd Lu Pd Lu Pd Lu Pd Lu Pd Lu Pd Lu Pd Lu Pd Lu Pd Lu Pd Lu Pd Lu Pd Lu Pd Lu Ti C Ti C Ti C Ti C Ti C Ti C Ti C Ti C Ti C Ti C Ti C Ti C Ti C Ti C Ti C Ti C Ti C Ti C Ti C Ti C Ti C Ti C Ti C Ti C Ti C Ti C Ti C Ti C Ti C Ti C", "substrate_atoms": 32, "positions_from_the_learned_potential_A": [[1.7, 1.69, 6.74], [6.79, 6.78, 8.17], [1.7, 1.7, 9.94], [0.0, 0.0, 11.62], [1.7, 1.7, 13.32], [0.01, 6.78, 15.01], [1.71, 1.71, 16.5], [6.44, 6.44, 18.43], [1.7, 5.09, 6.74], [6.79, 3.39, 8.17], [1.7, 5.09, 9.94], [0.0, 3.4, 11.62], [1.7, 5.09, 13.32], [0.01, 3.41, 15.01], [1.7, 5.07, 16.9], [0.33, 3.02, 18.43], [5.09, 1.69, 6.74], [3.4, 6.78, 8.17], [5.09, 1.7, 9.94], [3.4, 0.0, 11.62], [5.09, 1.7, 13.32], [3.38, 6.78, 15.0], [5.09, 1.68, 16.59], [3.06, 0.33, 18.43], [5.09, 5.09, 6.74], [3.4, 3.39, 8.17], [5.09, 5.09, 9.94], [3.4, 3.4, 11.62], [5.09, 5.09, 13.32], [3.39, 3.41, 15.0], [5.08, 5.1, 16.51], [3.75, 3.7, 18.43], [2.38, 0.32, 31.55], [3.05, 2.36, 31.66], [3.05, 2.36, 29.46], [2.38, 0.32, 29.48], [2.38, 0.32, 27.31], [3.06, 2.36, 27.32], [3.05, 2.36, 25.16], [2.38, 0.32, 25.14], [2.38, 0.31, 23.0], [3.06, 2.35, 22.96], [3.03, 2.34, 20.95], [2.37, 0.32, 20.71], [3.73, 4.39, 31.55], [4.41, 6.43, 31.66], [4.41, 6.43, 29.46], [3.73, 4.39, 29.48], [3.73, 4.4, 27.31], [4.41, 6.43, 27.32], [4.41, 6.43, 25.16], [3.73, 4.39, 25.14], [3.72, 4.39, 23.0], [4.42, 6.44, 22.96], [4.43, 6.41, 20.95], [3.73, 4.4, 20.71], [6.45, 5.75, 31.55], [0.34, 1.0, 31.66], [0.34, 1.0, 29.46], [6.45, 5.75, 29.48], [6.45, 5.75, 27.31], [0.34, 1.0, 27.32], [0.35, 1.0, 25.16], [6.45, 5.75, 25.14], [6.46, 5.76, 23.0], [0.33, 1.01, 22.96], [0.36, 1.02, 20.95], [6.45, 5.75, 20.72], [1.02, 3.04, 31.55], [1.7, 5.07, 31.66], [1.7, 5.07, 29.46], [1.02, 3.04, 29.48], [1.02, 3.04, 27.31], [1.7, 5.07, 27.32], [1.7, 5.08, 25.15], [1.02, 3.04, 25.14], [1.01, 3.05, 23.0], [1.7, 5.07, 22.94], [1.7, 5.08, 20.88], [1.02, 3.04, 20.71], [5.09, 1.68, 31.55], [5.77, 3.72, 31.66], [5.77, 3.72, 29.46], [5.09, 1.68, 29.48], [5.09, 1.68, 27.31], [5.77, 3.71, 27.32], [5.77, 3.72, 25.16], [5.09, 1.68, 25.13], [5.09, 1.68, 23.06], [5.76, 3.71, 22.96], [5.75, 3.74, 20.95], [5.09, 1.68, 20.41]], "relaxed_positions_A": [[1.7, 1.69, 6.74], [6.79, 6.78, 8.17], [1.7, 1.7, 9.94], [0.0, 0.0, 11.62], [1.7, 1.7, 13.32], [0.01, 6.78, 15.0], [1.72, 1.71, 16.49], [6.45, 6.45, 18.4], [1.7, 5.09, 6.74], [6.79, 3.39, 8.17], [1.7, 5.09, 9.94], [0.0, 3.4, 11.62], [1.7, 5.09, 13.32], [0.01, 3.41, 15.0], [1.7, 5.07, 16.87], [0.32, 3.04, 18.4], [5.09, 1.69, 6.74], [3.4, 6.78, 8.17], [5.09, 1.7, 9.94], [3.4, 0.0, 11.62], [5.09, 1.7, 13.32], [3.38, 6.78, 14.99], [5.09, 1.69, 16.57], [3.07, 0.32, 18.39], [5.09, 5.09, 6.74], [3.4, 3.39, 8.17], [5.09, 5.09, 9.94], [3.4, 3.4, 11.62], [5.09, 5.09, 13.32], [3.39, 3.41, 14.99], [5.08, 5.1, 16.49], [3.74, 3.7, 18.39], [2.37, 0.32, 31.54], [3.05, 2.36, 31.64], [3.05, 2.36, 29.44], [2.37, 0.32, 29.46], [2.37, 0.32, 27.29], [3.05, 2.36, 27.3], [3.04, 2.36, 25.15], [2.37, 0.32, 25.11], [2.39, 0.31, 22.99], [3.06, 2.35, 22.93], [3.03, 2.34, 20.9], [2.36, 0.32, 20.7], [3.73, 4.39, 31.54], [4.41, 6.43, 31.64], [4.41, 6.43, 29.44], [3.73, 4.39, 29.46], [3.73, 4.39, 27.29], [4.41, 6.43, 27.3], [4.41, 6.42, 25.14], [3.73, 4.4, 25.11], [3.72, 4.38, 22.99], [4.42, 6.44, 22.93], [4.43, 6.4, 20.9], [3.73, 4.4, 20.7], [6.45, 5.75, 31.54], [0.34, 1.0, 31.64], [0.34, 1.0, 29.44], [6.45, 5.75, 29.46], [6.45, 5.75, 27.29], [0.34, 1.0, 27.3], [0.35, 1.0, 25.14], [6.45, 5.75, 25.11], [6.46, 5.76, 22.99], [0.33, 1.01, 22.93], [0.36, 1.02, 20.9], [6.45, 5.74, 20.7], [1.02, 3.03, 31.54], [1.7, 5.07, 31.64], [1.69, 5.07, 29.44], [1.02, 3.03, 29.46], [1.02, 3.04, 27.29], [1.7, 5.07, 27.3], [1.7, 5.07, 25.13], [1.02, 3.04, 25.11], [1.01, 3.04, 22.99], [1.7, 5.07, 22.92], [1.7, 5.07, 20.83], [1.03, 3.04, 20.7], [5.09, 1.68, 31.54], [5.77, 3.71, 31.64], [5.77, 3.72, 29.44], [5.09, 1.68, 29.46], [5.09, 1.68, 27.29], [5.77, 3.71, 27.3], [5.77, 3.72, 25.15], [5.09, 1.68, 25.11], [5.09, 1.68, 23.06], [5.76, 3.71, 22.93], [5.75, 3.74, 20.9], [5.09, 1.68, 20.2]], "largest_force_eV_per_A": 0.024}, "notes_on_the_results": {"known_limit": "Where our DFT code holds a lanthanide's 4f shell in the core, it uses pslibrary's PAW files with an added f projector. That projector was set by agreement with VASP, so a repeat in VASP isn't wholly independent. Where a line on other endings gives only their values, their warnings weren't printed. Such an ending may have a field, charge in its bands, next to no gap or rearranged atoms, as about half of those in a test of junctions did. "}, "run_times": ["structure search with the learned potential PET-MAD and D3 (92 atoms): 128 s on 16 vCPUs (AMD EPYC).", "r²SCAN+rVV10 relaxation of a slab in our DFT code, 4 runs (32 to 92 atoms): 193 to 1,763 s each on 16 vCPUs (AMD EPYC, Intel Xeon).", "r²SCAN+rVV10 single point of a slab in our DFT code, 4 runs (32 to 92 atoms): 78 to 946 s each on 16 vCPUs (AMD EPYC).", "r²SCAN+rVV10 relaxation of a slab in our DFT code (60 atoms): 62 s on 16 vCPUs (AMD EPYC).", "r²SCAN+rVV10 single point of a slab in our DFT code (60 atoms): 46 s on 16 vCPUs (AMD EPYC)."]}